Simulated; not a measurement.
{"formula": "Sn3Bi8", "space_group": "P-1", "property": "Mössbauer parameters", "of": {"nucleus": "119Sn"}, "method": {"name": "r²SCAN+rVV10", "program": "dft", "known_error": "In our tests its isomer shifts missed 27 measured ones by 0.12 mm/s on average, and its splittings were typically a quarter off, and too large for tin(II)."}, "notes": ["The parameters are for atoms at rest. Velocities are for the γ ray of 23.87 keV. The splitting has the sign of eQVzz, for the excited level's tabulated quadrupole moment Q of −132 mb (Stone, IAEA, INDC(NDS)-0833, 2021). A site's number counts its element's sites in the structure's order.", "The isomer shift is against CaSnO₃ or SnO₂, from the density at the nucleus by a straight line that is fitted to the measured shifts of 27 sites. How well it ranks similar crystals hasn't been tested.", "Spin–orbit coupling is left out, which can move the gradients at and beside Sn and Bi. In our tests it moved some heavy elements' by next to nothing, and Bi's in Bi₂Se₃ by over half."], "caution": "The crystal's structure or ground state is in some doubt; see the notes after the results.", "structure": {"cell": {"a": 4.634, "b": 6.994, "c": 12.522, "alpha": 75.1, "beta": 85.89, "gamma": 62.64}, "sites": [["Sn", "1a", 0, 0, 0], ["Sn", "2i", 0.323, 0.2246, 0.0991], ["Bi", "2i", 0.0539, 0.1206, 0.3441], ["Bi", "2i", -0.1274, 0.7889, 0.2695], ["Bi", "2i", 0.4631, 0.4482, 0.8475], ["Bi", "2i", 0.4222, 0.318, 0.4785]], "relaxed_in": "r²SCAN+rVV10", "starting_structure": "a calculated one from the Alexandria database"}, "values": {"sites": {"Sn1": {"isomer_shift_mm_per_s": 2.64, "quadrupole_splitting_mm_per_s": -0.57, "Vzz_1e21_V_per_m2": 6.62, "asymmetry": 0.51, "Vzz_axis": "towards a neighbouring Bi"}, "Sn2": {"isomer_shift_mm_per_s": 2.74, "quadrupole_splitting_mm_per_s": 0.79, "Vzz_1e21_V_per_m2": -9.5, "asymmetry": 0.24, "Vzz_axis": "along its bonds to Bi and Sn"}}, "mean_isomer_shift_mm_per_s": 2.71}, "ground_state": {"method": "r²SCAN+rVV10", "program": "dft", "energy_above_hull_meV_per_atom": 95, "magnetic_order": "none"}, "notes_on_the_results": {"notes": ["At Sn1, a coarser mesh of k-points changes the quadrupole splitting by 0.04 mm/s.", "By Löwdin's projections, Sn1's valence shell holds 1.61 s and 2.41 p electrons, of which the p orbital along the axis of Vzz holds 0.76 electrons, and the two across it 0.82 each on average; Sn2's valence shell holds 1.67 s and 2.36 p electrons, of which the p orbital along the axis of Vzz holds 0.85 electrons, and the two across it 0.76 each on average. These counts move charge from anions to cations, so they compare only between sites with like neighbours, and to about 0.03 electron. In our tests an imbalance of under 0.2 electron followed the gradient poorly. In a few test crystals an s electron was worth about +3.6 mm/s of shift, and a p electron −0.4.", "The remaining notes are on the crystal's structure and ground state.", "The crystal's relaxation moved far from the starting structure.", "Started from a learned potential's guess instead, DFT relaxes the crystal into another form, with space group C2/m and 32.42 Å³ per atom, which is 29 meV per atom lower, and which the energy above the hull doesn't count."]}, "run_times": {"this_property": ["r²SCAN+rVV10 single point with electric field gradients, 2 runs (11 atoms): 15 s (288 k-points) and 58 s (600 k-points) on 16 vCPUs.", "r²SCAN+rVV10 single point (11 atoms, 288 k-points): 74 s on 16 vCPUs (Intel Xeon).", "Together these used 39 vCPU-minutes."]}}